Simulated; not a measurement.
{"formula": "Y6AlSi2", "space_group": "Immm", "property": "orbital make-up of the electronic states", "method": {"name": "r²SCAN, with Löwdin's projections of the states", "program": "our DFT code", "known_error": "In our tests on 61 crystals, our DFT code and VASP agreed within 0.05 eV on a centre and 1 point on a share nine times in ten, but another choice of orbitals often changes a share by 10 to 60% of itself, and typically moves a centre by 0.1 eV, or by 0.3 for an early metal's d and 0.7 for a metal's p."}, "notes": ["Our DFT code projects the states on free atoms' orbitals, made orthogonal by Löwdin's method, and our own script averages over energy, so counts and shares are approximate.", "A shell's centre is the mean energy of the middle 80% of its filled states, over all its element's atoms, and its marks are the means around their 10% and 90% points. Its count includes its share of the bonds, so a formally empty shell has one too.", "Energies are from the Fermi level, and states are counted down to −17 eV. A shell may have gaps between its marks, so its centre is a mean and needn't be a level. Weight in a distant band can pull a mark far out, and the centre too.", "Densities of states are of both spins, and are converged to about 5%, except beside narrow peaks and in dips. Those at the Fermi level are averaged over about 0.1 eV, so beside a steep edge they take in its tail.", "The rest of the states lies in shells that aren't named, such as most elements' outer s, or in no orbital, as between the atoms. Most metals' empty p shells aren't projected on, so their neighbours' counts and shares take in part of that weight.", "The d shell of Y is wide enough to take in part of the neighbours' states, so its weight in the filled states and at the Fermi level can be too high."], "caution": "The crystal's structure or ground state is in some doubt; see the notes after the results.", "structure": {"cell": {"a": 9.509, "b": 9.657, "c": 10.226}, "sites": [["Y", "8l", 0, 0.1985, 0.2424], ["Y", "8m", 0.2959, 0, 0.3222], ["Y", "8n", 0.2715, 0.1804, 0], ["Al", "2a", 0, 0, 0], ["Al", "2c", 0.5, 0.5, 0], ["Si", "4g", 0, 0.3657, 0], ["Si", "4j", 0.5, 0, 0.1161]], "relaxed_in": "r²SCAN", "starting_structure": "a calculated one from the Alexandria database"}, "values": {"filled_shells": {"Y 4d": {"electrons_per_atom": 2.0, "centre_eV": -1.53, "lower_mark_eV": -4.6, "upper_mark_eV": -0.3}, "Al 3p": {"electrons_per_atom": 2.5, "centre_eV": -1.62, "lower_mark_eV": -3.3, "upper_mark_eV": -0.8}, "Si 3p": {"electrons_per_atom": 3.1, "centre_eV": -2.57, "lower_mark_eV": -4.7, "upper_mark_eV": -1.1}}, "states_at_the_fermi_level_per_eV_per_atom": 0.61, "mean_states_per_eV_per_atom_in_ranges_from_the_fermi_level": {"−1.5 to 0 eV": 0.78, "−0.3 to 0 eV": 0.68, "0 to 0.3 eV": 0.65, "0 to 1.5 eV": 0.92}, "shares_at_the_fermi_level_percent": {"Y 4d": 82, "Si 3p": 5, "Al 3p": 4, "the rest": 9}, "states_at_the_fermi_level_per_eV_per_atom_of_its_element": {"Y 4d": 0.75, "Al 3p": 0.2, "Si 3p": 0.14}}, "ground_state": {"method": "r²SCAN", "program": "our DFT code", "energy_above_hull_meV_per_atom": 6, "magnetic_order": "ferromagnetic", "kind_of_order_is_decided_in_this_method": false}, "notes_on_the_results": {"notes": ["Within 1.5 eV of the Fermi level the density of states, per eV and atom and averaged over about 0.1 eV, is highest (1.17) at +0.50 eV. Within 1.5 eV of the Fermi level it is lowest (0.43) at −0.65 eV.", "The remaining notes are on the crystal's structure and ground state.", "DFT often gives a metal weak moments that the real one lacks, so this one's may not be real."]}, "run_times": {"this_property": ["Our DFT code, r²SCAN single point with density of states (18 atoms, 6×6×6 k-mesh, 10×10×10 k-mesh for the density of states, spin-polarised): 3.2 min on 16 vCPUs (AMD EPYC)."]}}